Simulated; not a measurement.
{"formula": "ScMgSn4", "space_group": "I4/mcm", "property": "plasma frequency and Fermi velocity", "method": {"name": "r²SCAN", "program": "The DFT code and BoltzTraP2 26.3.1", "known_error": "In our tests on 28 metals, its plasma frequencies missed the measured ones by 13% in the median and were mostly too high, most of all in the magnets Fe and FeSn, at 1.7 and 2.6 times the measured."}, "notes": ["BoltzTraP2 interpolated the bands from 1221 irreducible k-points. The sums over the Fermi surface are at 300 K, without spin–orbit coupling. The plasma frequency is Drude's, unscreened. All electrons are taken to have one mean free path λ, which isn't calculated. Correlations that make electrons heavier are left out.", "The remaining notes are on the crystal's structure and ground state.", "r²SCAN puts grey tin, the reference for Sn, about 0.1 eV per atom too far below white tin, the metal (against the real difference in Mehl et al., arXiv:2010.07168). So a metal's formation energy can be about 0.1 eV too high for each Sn atom, as our fit to measured intermetallics also finds, with a wide scatter. That changes its energy above the hull only where elemental Sn is a competing phase."], "values": {"plasma_frequency_eV": 4.56, "rms_fermi_velocity_1e5_m_per_s": 5.93, "resistivity_times_mean_free_path_1e-16_ohm_m2": 15.7, "lowest_plasma_frequency_eV": 3.51, "highest_plasma_frequency_eV": 5.0, "resistivity_times_mean_free_path_along_best_axis_1e-16_ohm_m2": 12.9, "resistivity_times_mean_free_path_along_worst_axis_1e-16_ohm_m2": 28.3}, "structure": {"cell": {"a": 6.811, "c": 13.035}, "sites": [["Sc", "4a", 0, 0, 0.25], ["Mg", "4c", 0, 0, 0], ["Sn", "16l", 0.1569, 0.6569, 0.1164]], "relaxed_in": "r²SCAN", "starting_structure": "a calculated one from the Alexandria database"}, "ground_state": {"method": "r²SCAN", "program": "dft", "energy_above_hull_meV_per_atom": 118, "magnetic_order": "none"}, "notes_on_the_results": {"notes": ["The plasma frequency is 5.00 eV in the ab plane and 3.51 along c, with a root mean square of 4.56. On their own k-mesh, these sums have 0.57 states per eV and atom at the Fermi level.", "The resistivity times λ is 12.9 × 10⁻¹⁶ Ω m² in the ab plane and 28.3 along c, with a harmonic mean of 15.7."]}, "run_times": {"this_property": ["r²SCAN single point with band energies (12 atoms, 147 k-points, bands at 30 k-points): 12 s on 4 vCPUs (AMD EPYC).", "r²SCAN single point with band energies, 8 runs (12 atoms, 147 k-points): from 10 s (bands at 180 k-points) to 66 s (bands at 320 k-points) on 16 vCPUs, summing to 4.6 min.", "BoltzTraP2, band interpolation and Boltzmann transport, 5 runs (12 atoms, 6 bands): from 4 s (30 irreducible k-points) to 15 s (1,221 irreducible k-points) on 4 vCPUs (AMD EPYC), summing to 38 s.", "Together these used 77 vCPU-minutes."]}}